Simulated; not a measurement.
{"formula": "SrPd2Si2", "space_group": "I4/mmm", "property": "surface energy and work function", "of": {"face": "(0 0 1)", "terminations": ["Sr, with Si at 1.26 Å beneath it as cut", "Si, with 2 Pd at 1.23 Å beneath it as cut"]}, "method": {"name": "r²SCAN on a slab", "program": "dft", "known_error": "In our r²SCAN tests, work functions were 0.2 eV too low on average and up to 0.7 (37 faces of 16 crystals), and five elements' mean surface energies within 21% of measurement; compounds' are untested."}, "notes": ["The surface stress is rough: in our test on one face of a metal, it went from 0.8 to 1.9 N/m with the mesh and the thickness.", "The cut breaks 21.5 Sr–Pd (3.29 Å), 21.5 Sr–Si (3.30 Å) and 5.4 Si–Si (2.52 Å) bonds per nm², for the two new faces together.", "The slab's two sides differ, so its energy and stress are their means, and any pair of numbers is in the order of the terminations.", "The slab is bare and stoichiometric. A learned potential (PET-OMat) chose its cut and starting positions, from which r²SCAN relaxed it, with its middle held. A reconstruction may have been missed, and no other thickness was tried."], "values": {"mean_surface_energy_J_per_m2": 1.15, "work_function_eV": [2.45, 4.7], "mean_tensile_surface_stress_averaged_over_directions_N_per_m": 0.4, "outer_atoms_move_out_from_slab_middle_A": [{"Sr": -0.04}, {"Si": -0.25}]}, "structure": {"cell": {"a": 4.313, "c": 9.949}, "sites": [["Sr", "2a", 0, 0, 0], ["Pd", "4d", 0, 0.5, 0.25], ["Si", "4e", 0, 0, 0.3733]], "relaxed_in": "r²SCAN", "starting_structure": "a calculated one from the Materials Project", "slab": {"atoms": 15, "thickness_A": 14.9, "surface_cell": {"a": 4.31, "b": 4.31, "gamma": 90.0}}}, "ground_state": {"method": "r²SCAN", "program": "dft", "energy_above_hull_meV_per_atom": 0, "magnetic_order": "none"}, "notes_on_the_results": {"notes": ["Another cut of this face gives 1.14 J/m²."]}, "run_times": {"this_property": ["The learned potential PET-OMat, first guess at the structure, which DFT may not use (5 atoms): 11 s on 4 vCPUs (AMD EPYC).", "The learned potential PET-OMat, screening and relaxations of candidate slabs, 3 runs (at most 112 atoms): from 25 s (1 face) to 2.6 min (13 faces) on 16 vCPUs, summing to 3.5 min.", "r²SCAN relaxation in a fixed cell, 5 runs (cell with vacuum): from 13 s (15 atoms, 81 k-points, 4 steps) to 59 s (40 atoms, 35 k-points, 5 steps) on 16 vCPUs (AMD EPYC), summing to 3.4 min.", "r²SCAN single point, 6 runs: from 18 s (10 atoms, 1,134 k-points) to 94 s (40 atoms, 70 k-points, cell with vacuum) on 16 vCPUs (AMD EPYC), summing to 4.9 min.", "r²SCAN single point, 4 runs: from 34 s (5 atoms, 2,366 k-points) to 60 s (5 atoms, 2,275 k-points) on 4 vCPUs (AMD EPYC), summing to 2.9 min.", "Together these used 3.4 vCPU-hours.", "These runs were for 5 cuts of its faces together."]}}